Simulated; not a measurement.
{"formula": "YPt2Ga2", "space_group": "P4/nmm", "property": "relaxed structure and formation energy", "method": {"name": "r²SCAN", "program": "our DFT code", "known_error": "On alloys and other crystals with few anions or none in our tests, it missed measured formation enthalpies by 0.05 eV per atom and volumes by 1.5% on average. Its competing phases and elements may have used any of our builds. Put on one zero, their energies agreed within 0.13 meV per atom in nine of ten, but about one magnetic run in fifty ended in another state."}, "notes": ["A learned potential took the relaxation's first steps, and DFT finished it. No distortion of lower symmetry was looked for, except any that an order of spins or orbitals brings, so the crystal may be unstable against one.", "The values with spin–orbit coupling rest on a further run, with no atom moved. All the others leave it out. In our tests on six compounds, our DFT code and VASP differed by 0.01 eV per atom on average in the coupling's effect on the formation energy.", "The hull is built from a list of measured and predicted phases of these elements, in the same method. Most of those were relaxed by a learned potential and then loosely by DFT, which in a few left the potential's cell as it was.", "In our tests the cohesive energies of 22 transition metals missed by 0.4 eV per atom on average, and a compound carries its elements' errors in proportion.", "The states at the Fermi level are averaged over about 0.1 eV.", "A label such as Pt1 counts that element's sites, in the structure's order.", "The formation energy is relative to hcp Y (ferromagnetic in r²SCAN, unlike the real metal; the moments lower that metal by about 40 meV per Y atom), fcc Pt and α-Ga.", "Our list of phases has no other structure of this formula, so none was compared."], "structure": {"origin_choice": 2, "cell": {"a": 4.121, "c": 10.747}, "sites": [["Y", "2c", 0.25, 0.25, 0.2548], ["Pt", "2a", 0.75, 0.25, 0], ["Pt", "2c", 0.25, 0.25, 0.6389], ["Ga", "2b", 0.75, 0.25, 0.5], ["Ga", "2c", 0.25, 0.25, 0.8655]], "relaxed_in": "r²SCAN", "before_relaxation": {"source": "a calculated one from the Alexandria database", "space_group": "P4/nmm", "origin_choice": 2, "cell": {"a": 4.115, "c": 11.034}, "sites": [["Y", "2c", 0.25, 0.25, 0.2502], ["Pt", "2a", 0.75, 0.25, 0], ["Pt", "2c", 0.25, 0.25, 0.6406], ["Ga", "2b", 0.75, 0.25, 0.5], ["Ga", "2c", 0.25, 0.25, 0.865]]}}, "values": {"formation_energy_eV_per_atom": -1.048, "energy_above_hull_meV_per_atom": 5, "cohesive_energy_eV_per_atom": 5.28, "band_gap_eV": 0.0, "states_at_fermi_level_per_eV_per_atom": 0.48, "unenhanced_sommerfeld_coefficient_mJ_per_K2_per_mol_of_atoms": 1.14, "density_g_per_cm3": 11.26, "volume_Å3_per_atom": 18.25, "magnetic_order": "none", "formation_energy_with_spin_orbit_eV_per_atom": -1.033, "band_gap_with_spin_orbit_eV": 0.0, "states_at_fermi_level_with_spin_orbit_per_eV_per_atom": 0.46, "dimensions_of_bonding": 3, "is_polar": false, "nearest_neighbours_Å": {"Pt–Ga": 2.44, "Y–Pt": 3.13}, "neighbours": {"Y": "8 Pt (4 at 3.13 and 4 at 3.43 Å) and 8 Ga (4 at 3.19 and 4 at 3.35 Å)", "Pt1": "4 Ga at 2.52 Å, 4 Pt at 2.91 Å and 4 Y at 3.43 Å [distorted cuboctahedron]", "Pt2": "5 Ga (1 at 2.44 and 4 at 2.54 Å) and 4 Y at 3.13 Å", "Ga1": "4 Pt at 2.54 Å, 4 Ga at 2.91 Å and 4 Y at 3.35 Å [distorted cuboctahedron]", "Ga2": "5 Pt (1 at 2.44 and 4 at 2.52 Å) and 4 Y at 3.19 Å"}, "lowest_mixture_of_other_formulas": [{"formula": "Y4Pt7Ga6", "space_group": "Im-3m", "share_of_atoms": 0.85, "formation_energy_eV_per_atom": -1.127, "structure_is_from": "our own calculations"}, {"formula": "PtGa2", "space_group": "Fm-3m", "share_of_atoms": 0.15, "formation_energy_eV_per_atom": -0.63, "structure_is_from": "the Materials Project"}], "energy_above_that_mixture_meV_per_atom": 5}, "notes_on_the_results": {"notes": ["The relaxed crystal is itself among the listed phases, one from Alexandria.", "No lower state came from starting with parallel or opposed spins."]}, "run_times": {"relaxation_and_ground_state": ["The learned potential PET-MAD, first guess at the structure, which DFT may not use (10 atoms): 12 s on 4 vCPUs (Intel Xeon).", "Our DFT code, r²SCAN single point, 8 runs (10 atoms): from 9 s (196 k-points, light settings) to 21 s (196 k-points, spin-polarised, light settings) on 4 vCPUs (AMD EPYC), summing to 1.9 min.", "Our DFT code, r²SCAN single point, 4 runs (20 atoms, spin-polarised, light settings): from 11 s to 21 s (both of those: 98 k-points) on 16 vCPUs (AMD EPYC), summing to 68 s.", "Our DFT code, r²SCAN relaxation (10 atoms, 196 k-points, 6 steps): 17 s on 4 vCPUs (AMD EPYC).", "Our DFT code, r²SCAN single point with band energies (10 atoms, 256 k-points, bands at 126 k-points): 10 s on 16 vCPUs (AMD EPYC).", "Our DFT code, r²SCAN single point with density of states (10 atoms, 147 k-points, 1,176-point k-mesh for the density of states): 16 s on 4 vCPUs (AMD EPYC).", "Our DFT code, r²SCAN+SOC single point with density of states (10 atoms, 147 k-points, 1,176-point k-mesh for the density of states): 21 s on 16 vCPUs (AMD EPYC).", "Together these used 37 vCPU-minutes."]}}